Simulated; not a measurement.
{"formula": "MgZr3Ir4", "space_group": "R-3m", "property": "plasma frequency and Fermi velocity", "method": {"name": "r²SCAN", "program": "The DFT code and BoltzTraP2 26.3.1", "known_error": "In our tests on 28 metals, its plasma frequencies missed the measured ones by 13% in the median and were mostly too high, most of all in the magnets Fe and FeSn, at 1.7 and 2.6 times the measured."}, "notes": ["BoltzTraP2 interpolated the bands from 1030 irreducible k-points. The sums over the Fermi surface are at 300 K, without spin–orbit coupling. The plasma frequency is Drude's, unscreened. All electrons are taken to have one mean free path λ, which isn't calculated. Correlations that make electrons heavier are left out.", "These are the figures of the magnetic order that is given, and can change much with that order.", "The remaining notes are on the crystal's structure and ground state.", "The magnetic orders were compared without spin–orbit coupling, which is strong on Ir, and can change which is lowest."], "caution": "The crystal's structure or ground state is in some doubt; see the notes after the results.", "values": {"plasma_frequency_eV": 4.75, "rms_fermi_velocity_1e5_m_per_s": 4.38, "resistivity_times_mean_free_path_1e-16_ohm_m2": 10.7, "lowest_plasma_frequency_eV": 4.5, "highest_plasma_frequency_eV": 4.87, "resistivity_times_mean_free_path_along_best_axis_1e-16_ohm_m2": 10.3, "resistivity_times_mean_free_path_along_worst_axis_1e-16_ohm_m2": 11.6, "spin_polarisation_of_current_percent": 32}, "structure": {"cell": {"a": 4.613, "c": 22.576}, "sites": [["Mg", "3a", 0, 0, 0], ["Zr", "3b", 0, 0, 0.5], ["Zr", "6c", 0, 0, 0.2553], ["Ir", "6c", 0, 0, 0.1286], ["Ir", "6c", 0, 0, 0.3789]], "relaxed_in": "r²SCAN", "starting_structure": "a calculated one from the Alexandria database"}, "ground_state": {"method": "r²SCAN", "program": "dft", "energy_above_hull_meV_per_atom": 66, "magnetic_order": "ferromagnetic", "kind_of_order_is_decided_in_this_method": false}, "notes_on_the_results": {"notes": ["The plasma frequency is 4.87 eV in the ab plane and 4.50 along c, with a root mean square of 4.75.", "The resistivity times λ is 10.3 × 10⁻¹⁶ Ω m² in the ab plane and 11.6 along c, with a harmonic mean of 10.7.", "The mean plasma frequency is 3.86 eV for the majority spin and 2.76 eV for the minority spin, which add in squares. In these sums the two spins have 0.32 and 0.46 states per eV and atom, with root-mean-square velocities of 5.58 and 3.31 × 10⁵ m/s. With one relaxation time, the current's spin polarisation is 32%, in favour of the majority spin.", "The remaining notes are on the crystal's structure and ground state.", "The magnetic order is undecided, since the lowest states are too close to rank with confidence. DFT often gives a metal weak moments that the real one lacks, so this one's may not be real."]}, "run_times": {"this_property": ["r²SCAN single point with band energies, 8 runs (8 atoms, 864 k-points, spin-polarised): from 15 s (bands at 58 k-points) to 28 s (bands at 515 k-points) on 16 vCPUs (AMD EPYC), summing to 3.1 min.", "BoltzTraP2, band interpolation and Boltzmann transport, 4 runs (8 atoms, 11 bands): from 8 s (58 irreducible k-points) to 16 s (1,030 irreducible k-points) on 4 vCPUs (AMD EPYC), summing to 44 s.", "Together these used 53 vCPU-minutes."]}}